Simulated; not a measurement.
{"formula": "Sc3Ni4Ge2Si2", "space_group": "Immm", "property": "orbital make-up of the electronic states", "method": {"name": "r²SCAN, with Löwdin's projections of the states", "program": "our DFT code", "known_error": "In our tests on 61 crystals, our DFT code and VASP agreed within 0.05 eV on a centre and 1 point on a share nine times in ten, but another choice of orbitals often changes a share by 10 to 60% of itself, and typically moves a centre by 0.1 eV, or by 0.3 for an early metal's d and 0.7 for a metal's p."}, "notes": ["Our DFT code projects the states on free atoms' orbitals, made orthogonal by Löwdin's method, and our own script averages over energy, so counts and shares are approximate.", "A shell's centre is the mean energy of the middle 80% of its filled states, over all its element's atoms, and its marks are the means around their 10% and 90% points. Its count includes its share of the bonds, so a formally empty shell has one too.", "Energies are from the Fermi level, and states are counted down to −12 eV, or −17 for Sc 3d, Ge 4s, Ge 4p and Si 3p. A shell may have gaps between its marks, so its centre is a mean and needn't be a level. Weight in a distant band can pull a mark far out, and the centre too.", "Densities of states are of both spins, and are converged to about 5%, except beside narrow peaks and in dips. Those at the Fermi level are averaged over about 0.1 eV, so beside a steep edge they take in its tail.", "The rest of the states lies in shells that aren't named, such as most elements' outer s, or in no orbital, as between the atoms. Most metals' empty p shells aren't projected on, so their neighbours' counts and shares take in part of that weight.", "The d shell of Sc is wide enough to take in part of the neighbours' states, so its weight in the filled states and at the Fermi level can be too high."], "values": {"filled_shells": {"Sc 3d": {"electrons_per_atom": 2.0, "centre_eV": -2.29, "lower_mark_eV": -6.8, "upper_mark_eV": -0.4}, "Ni 3d": {"electrons_per_atom": 8.9, "centre_eV": -2.24, "lower_mark_eV": -3.8, "upper_mark_eV": -1.0}, "Ge 4s": {"electrons_per_atom": 1.4, "centre_eV": -8.96, "lower_mark_eV": -10.8, "upper_mark_eV": -5.2}, "Ge 4p": {"electrons_per_atom": 3.2, "centre_eV": -2.95, "lower_mark_eV": -6.0, "upper_mark_eV": -0.8}, "Si 3p": {"electrons_per_atom": 3.2, "centre_eV": -3.73, "lower_mark_eV": -5.8, "upper_mark_eV": -0.9}}, "states_at_the_fermi_level_per_eV_per_atom": 0.41, "mean_states_per_eV_per_atom_in_ranges_from_the_fermi_level": {"−1.5 to 0 eV": 0.78, "−0.3 to 0 eV": 0.47, "0 to 0.3 eV": 0.47, "0 to 1.5 eV": 0.38}, "shares_at_the_fermi_level_percent": {"Ni 3d": 36, "Sc 3d": 35, "Si 3p": 12, "Ge 4p": 11, "Ge 4s": 1, "the rest": 6}, "states_at_the_fermi_level_per_eV_per_atom_of_its_element": {"Sc 3d": 0.52, "Ni 3d": 0.4, "Ge 4s": 0.012, "Ge 4p": 0.25, "Si 3p": 0.28}}, "structure": {"cell": {"a": 3.832, "b": 6.484, "c": 12.781}, "sites": [["Sc", "2a", 0, 0, 0], ["Sc", "4j", 0.5, 0, 0.3726], ["Ni", "8l", 0, 0.3038, 0.3184], ["Ge", "4h", 0, 0.1966, 0.5], ["Si", "4i", 0, 0, 0.2193]], "relaxed_in": "r²SCAN", "starting_structure": "a calculated one from the Open Quantum Materials Database"}, "ground_state": {"method": "r²SCAN", "program": "our DFT code", "energy_above_hull_meV_per_atom": 0, "magnetic_order": "none"}, "notes_on_the_results": {"notes": ["Within 1.5 eV of the Fermi level the density of states, per eV and atom and averaged over about 0.1 eV, is highest (1.45) at the lower end of that range. Within 1.5 eV of the Fermi level it is lowest (0.27) at +1.15 eV."]}, "run_times": {"this_property": ["Our DFT code, r²SCAN single point with density of states (11 atoms, 10×10×10 k-mesh, 18×18×18 k-mesh for the density of states): 61 s on 16 vCPUs (AMD EPYC)."]}}